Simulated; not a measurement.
{"formula": "Sr2InTaO6", "space_group": "P2_1/c", "property": "point defect", "of": {"defect": "Sn on In's site"}, "method": {"name": "r²SCAN supercell at one k-point, searched from several starting structures in PBEsol, corrected for its size, and set against HSE06's band edges", "program": "VASP 6.6.1, with our DFT code for the band edges and the permittivity, and pydefect 0.10.1 for the correction"}, "notes": ["Charges from +1 to −1 were calculated, in a supercell of 80 atoms whose images lie 11.5 Å apart. There, at one mean-value k-point, away from Γ, VASP relaxed eleven defect structures with PBEsol, and then, with r²SCAN, the best at each charge that the defect held. A relaxation stops, often at its first step in the second functional, once it is predicted to gain under 4 meV more in the first or 8 meV in the second, and that gain is counted. One that runs out of steps may have up to 50 meV left. The size correction (after Kumagai and Oba) uses a static permittivity of 20 to 23 by axis.", "Only the nearest neighbours are listed, so longer bonds may be left out. In such a compound of Ta, HSE06's gap may be too wide as well as too narrow, and the levels' depths err with it. The edges' error also passes into the formation energies of charged states, and of those with a shallow or localised carrier.", "The remaining notes are on the crystal's structure and ground state.", "In a wide-gap oxide of Ti, V, Nb, Ta, Mo or W, the gap in r²SCAN is typically 0 to 15% below the measured edge of absorption, by our tests."], "caution": "Some of these results are doubtful; see the notes after them.", "structure": {"cell": {"a": 5.735, "b": 5.766, "c": 9.933, "beta": 125.19}, "sites": [["Sr", "4e", 0.2555, 0.0292, 0.7496], ["In", "2a", 0, 0, 0], ["Ta", "2d", 0.5, 0, 0.5], ["O", "4e", 0.1913, 0.0158, 0.2606], ["O", "4e", 0.2623, 0.7064, 0.0352], ["O", "4e", 0.3327, 0.2264, 0.0375]], "relaxed_in": "r²SCAN", "starting_structure": "a measured one from the Crystallography Open Database"}, "values": {"host_band_gap_eV": 5.84, "stable_charges": [1, -1], "further_charges_may_be_stable": true, "transition_levels": [{"charges": "+1/-1", "above_valence_band_eV": 4.7, "below_conduction_band_eV": 1.15}], "formation_energy_with_fermi_level_at_valence_band_top_eV": {"+1": -3.47, "-1": 5.93}, "formation_energy_with_fermi_level_in_mid_gap_eV": -0.55, "growth_for_these_energies": {"favours_the_defect": "most", "chemical_potentials_from_elements_at_0_K_eV": {"Sn": 0.0, "In": -0.49}, "in_equilibrium_with": ["elemental Sn", "solid Sr₅Ta₄O₁₅ from the Materials Project", "solid SrSnO₃ from the Materials Project"]}}, "ground_state": {"method": "r²SCAN", "program": "our DFT code", "energy_above_hull_meV_per_atom": 0, "magnetic_order": "none"}, "notes_on_the_results": {"notes": ["Aligned by the mean electrostatic potential, HSE06's valence-band top lies 0.76 eV below r²SCAN's, and its conduction-band bottom 0.31 eV above r²SCAN's, whose gap is 4.78 eV with the supercell's settings. These values leave out spin–orbit coupling, which narrows the ground state's gap by 0.03 eV. Unless it is said below, a deep level stays put while those edges move, so its depth changes by that edge's shift.", "The level (+1/−1) takes more than one electron at once, but there the charge 0 lies 0.04 eV higher with its electron self-trapped (and its self-interaction taken out), so near that a negative U isn't shown.", "At a charge of +1, it has 6 O at 2.08 Å, where In had 6 O at 2.16 Å. At a charge of −1, it has 6 O at 2.30 to 2.34 Å, where In had 6 O at 2.16 Å.", "The following capture's numbers are only for information, and aren't settled, since one of its two states is never stable. At a charge of 0 the defect can capture a hole from the valence-band top, which frees 4.74 eV. The atoms then move, by 2.2 amu^½ Å in mass-weighted distance, and give 1.35 eV to phonons, so the emission peaks at 3.39 eV. Of that relaxation, 0.38 eV is the correction for the cell's size, mostly for the ions' polarisation beyond it. The motion and its forces are only those within the cell. By the forces that set off that motion, the phonons' mean energy is 76 meV, and so the Huang–Rhys factor is 18. That makes the band 0.76 eV wide at half its height in the cold, and 0.80 eV at 300 K. The two states' parabolas cross 2.1 eV up, which is the classical barrier to capture without light. Any error in HSE06's gap passes into these energies. This capture is at the level (+1/0), 4.74 eV above the valence-band top and 1.10 eV below the conduction-band bottom. That isn't among the levels above, since the state at a charge of 0 misses being stable by 0.04 eV where it comes nearest. In that state the electron traps itself. 37% of its orbital is on one Sn, with 39% in all on six O nearby. The Sn's 6 bonds to O, of 2.08 Å, lengthen by 0.11 Å.", "With the Fermi level at the valence-band top, the formation energy is 1.27 eV at a charge of 0. By these runs that charge is never stable.", "O₂ is taken as no richer than at 1000 K and 1 bar, and all else is at 0 K. With the Fermi level less than 3.47 eV above the valence-band top its energy is below zero, so it would form until it had pushed the Fermi level back."], "on_the_method": {"known_error": "Twenty donors' levels were 0.15 eV from measured ones on average, but the seven deeper than 0.1 eV were 0.4 off and the worst 1.4; formation energies were 0.5 eV off for Schottky and Frenkel pairs, nearly all in halides, and a like calculation of neutral oxygen vacancies was 0.8 eV off."}}, "run_times": {"this_property": ["Our DFT code, r²SCAN single point (20 atoms, 36 k-points): 16 s on 4 vCPUs (Intel Xeon).", "Our DFT code, HSE06 single point with band energies (20 atoms, 24 k-points, bands at 6 k-points): 62 s on 16 vCPUs (AMD EPYC).", "Our DFT code, r²SCAN single point with band energies (20 atoms, 64 k-points, bands at 4 k-points): 21 s on 4 vCPUs (Intel Xeon).", "Our DFT code, r²SCAN DFPT Γ-point phonons, permittivity and Born charges with their ground state (20 atoms, 36 k-points, further k-points of its own for the field's response): 56 s on 16 vCPUs (AMD EPYC).", "pydefect, finite-size charge corrections, 14 runs: 2 s each on 4 vCPUs (Intel Xeon), summing to 28 s.", "Its runs, timed or not, include those on the perfect crystal, and any on an element, but not those behind its hull of competing phases."]}}